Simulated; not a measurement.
{"formula": "MgRuGe", "space_group": "P4/nmm", "property": "plasma frequency and Fermi velocity", "method": {"name": "r²SCAN", "program": "The DFT code and BoltzTraP2 26.3.1", "known_error": "In our tests on 28 metals, its plasma frequencies missed the measured ones by 13% in the median and were mostly too high, most of all in the magnets Fe and FeSn, at 1.7 and 2.6 times the measured."}, "notes": ["BoltzTraP2 interpolated the bands from 189 irreducible k-points. The sums over the Fermi surface are at 300 K, without spin–orbit coupling. The plasma frequency is Drude's, unscreened. All electrons are taken to have one mean free path λ, which isn't calculated. Correlations that make electrons heavier are left out."], "values": {"plasma_frequency_eV": 2.9, "rms_fermi_velocity_1e5_m_per_s": 4.29, "resistivity_times_mean_free_path_1e-16_ohm_m2": 26.2, "lowest_plasma_frequency_eV": 1.23, "highest_plasma_frequency_eV": 3.45, "resistivity_times_mean_free_path_along_best_axis_1e-16_ohm_m2": 18.7, "resistivity_times_mean_free_path_along_worst_axis_1e-16_ohm_m2": 134}, "structure": {"origin_choice": 2, "cell": {"a": 4.149, "c": 6.004}, "sites": [["Mg", "2c", 0.25, 0.25, 0.3138], ["Ru", "2a", 0.75, 0.25, 0], ["Ge", "2c", 0.25, 0.25, 0.7735]], "relaxed_in": "r²SCAN", "starting_structure": "a calculated one, made by putting other elements into a structure from the Materials Project or the Crystallography Open Database and relaxing it with the learned potential PET-OMat"}, "ground_state": {"method": "r²SCAN", "program": "dft", "energy_above_hull_meV_per_atom": 0, "magnetic_order": "none"}, "notes_on_the_results": {"notes": ["The plasma frequency is 3.45 eV in the ab plane and 1.23 along c, with a root mean square of 2.90. On their own k-mesh, these sums have 0.30 states per eV and atom at the Fermi level.", "The resistivity times λ is 18.7 × 10⁻¹⁶ Ω m² in the ab plane and 134 along c, with a harmonic mean of 26.2."]}, "run_times": {"this_property": ["r²SCAN single point with band energies, 3 runs (6 atoms, 490 k-points): from 12 s (bands at 84 k-points) to 15 s (bands at 320 k-points) on 4 vCPUs, summing to 40 s.", "BoltzTraP2, band interpolation and Boltzmann transport, 2 runs (6 atoms, 6 bands): 3 s (84 irreducible k-points) and 3 s (189 irreducible k-points) on 4 vCPUs (AMD EPYC).", "Together these used 3.1 vCPU-minutes."]}}